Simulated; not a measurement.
{"formula": "WRhPt2", "space_group": "Pmmn", "property": "orbital make-up of the electronic states", "method": {"name": "r²SCAN, with Löwdin's projections of the states", "program": "our DFT code", "known_error": "In our tests on 61 crystals, our DFT code and VASP agreed within 0.05 eV on a centre and 1 point on a share nine times in ten, but another choice of orbitals often changes a share by 10 to 60% of itself, and typically moves a centre by 0.1 eV, or by 0.3 for an early metal's d and 0.7 for a metal's p."}, "notes": ["Our DFT code projects the states on free atoms' orbitals, made orthogonal by Löwdin's method, and our own script averages over energy, so counts and shares are approximate.", "A shell's centre is the mean energy of the middle 80% of its filled states, over all its element's atoms, and its marks are the means around their 10% and 90% points. Its count includes its share of the bonds, so a formally empty shell has one too.", "Energies are from the Fermi level, and states are counted down to −12 eV, or −17 for W 5d. A shell may have gaps between its marks, so its centre is a mean and needn't be a level. Weight in a distant band can pull a mark far out, and the centre too.", "Densities of states are of both spins, and are converged to about 5%, except beside narrow peaks and in dips. Those at the Fermi level are averaged over about 0.1 eV, so beside a steep edge they take in its tail.", "The rest of the states lies in shells that aren't named, such as most elements' outer s, or in no orbital, as between the atoms. Most metals' empty p shells aren't projected on, so their neighbours' counts and shares take in part of that weight.", "These states are calculated without spin–orbit coupling, which would split Pt 5d and W 5d."], "values": {"filled_shells": {"W 5d": {"electrons_per_atom": 4.8, "centre_eV": -3.65, "lower_mark_eV": -6.6, "upper_mark_eV": -0.9}, "Rh 4d": {"electrons_per_atom": 8.3, "centre_eV": -3.07, "lower_mark_eV": -6.1, "upper_mark_eV": -0.7}, "Pt 5d": {"electrons_per_atom": 8.8, "centre_eV": -4.27, "lower_mark_eV": -6.6, "upper_mark_eV": -1.5}}, "states_at_the_fermi_level_per_eV_per_atom": 0.66, "mean_states_per_eV_per_atom_in_ranges_from_the_fermi_level": {"−1.5 to 0 eV": 0.73, "−0.3 to 0 eV": 0.74, "0 to 0.3 eV": 0.65, "0 to 1.5 eV": 0.74}, "shares_at_the_fermi_level_percent": {"Rh 4d": 31, "W 5d": 28, "Pt 5d": 26, "the rest": 15}, "states_at_the_fermi_level_per_eV_per_atom_of_its_element": {"W 5d": 0.75, "Rh 4d": 0.81, "Pt 5d": 0.35}}, "structure": {"origin_choice": 2, "cell": {"a": 4.48, "b": 5.477, "c": 4.829}, "sites": [["W", "2a", 0.25, 0.25, 0.1556], ["Rh", "2b", 0.25, 0.75, 0.1491], ["Pt", "4e", 0.25, 0.5006, 0.6644]], "relaxed_in": "r²SCAN", "starting_structure": "a calculated one from the Alexandria database"}, "ground_state": {"method": "r²SCAN", "program": "our DFT code", "energy_above_hull_meV_per_atom": 0, "magnetic_order": "none"}, "notes_on_the_results": {"notes": ["Within 1.5 eV of the Fermi level the density of states, per eV and atom and averaged over about 0.1 eV, is highest (1.21) at +1.40 eV. Within 1.5 eV of the Fermi level it is lowest (0.43) at −1.15 eV."]}, "run_times": {"this_property": ["Our DFT code, r²SCAN single point with density of states (8 atoms, 448 k-points, 2,520-point k-mesh for the density of states): 18 s on 16 vCPUs (AMD EPYC)."]}}